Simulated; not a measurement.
{"formula": "Ba5Ag2In", "space_group": "I4/mcm", "property": "Bader charges", "method": {"name": "r²SCAN, with Bader's analysis of the density", "program": "our DFT code", "known_error": "In our tests on over 100 crystals, our DFT code's and VASP's mean charges of an element differed by 0.01 e in the median, and by about 0.3 e at most, in perchlorates, where our DFT code's match a calculation with all the electrons."}, "notes": ["A Bader charge is not an oxidation state: in a salt it's usually smaller, and in an alloy it also counts how the atoms share the space.", "Our own script averages the atoms' charges, and gives any maximum of the density on a bond between two like atoms of a non-metal or metalloid to those atoms.", "Electrons between the atoms, as in an electride, count as an atom's unless the density has a maximum there."], "caution": "The crystal's structure or ground state is in some doubt; see the notes after the results.", "structure": {"cell": {"a": 9.094, "c": 16.298}, "sites": [["Ba", "4c", 0, 0, 0], ["Ba", "16l", 0.1721, 0.6721, 0.1433], ["Ag", "8h", 0.387, 0.887, 0], ["In", "4a", 0, 0, 0.25]], "relaxed_in": "r²SCAN", "starting_structure": "a calculated one from the Alexandria database"}, "values": {"mean_charges_e": {"Ba": 0.96, "Ag": -1.29, "In": -2.14}, "mean_basin_volumes_Å3": {"Ba": 37.3, "Ag": 41.9, "In": 65.1}, "electrons_outside_the_atoms_per_formula_unit": 0.06}, "ground_state": {"method": "r²SCAN", "program": "our DFT code", "energy_above_hull_meV_per_atom": 10, "magnetic_order": "ferromagnetic", "kind_of_order_is_decided_in_this_method": false}, "notes_on_the_results": {"notes": ["The density has maxima away from the nuclei, whose 0.06 electrons per formula unit belong to no atom.", "The remaining notes are on the crystal's structure and ground state.", "The magnetic order is undecided, since no order with opposed spins was tried. DFT often gives a metal weak moments that the real one lacks, so this one's may not be real."]}, "run_times": {"this_property": ["Our DFT code, r²SCAN single point with Bader charges (16 atoms, 147 k-points, spin-polarised): 44 s on 16 vCPUs (AMD EPYC)."]}}